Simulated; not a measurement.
{"fragment": "RuCl(CO)3", "formula": "RuC3O3Cl", "face": "RuAl(110)", "about": "Part of a network of reactions for the thermal atomic layer deposition of RuAl on itself. The slab was cut from the crystal at rev-vdW-DF2's lattice (a = 2.993 Å), and is 6.3 Å thick, with its lowest 50% of atoms held and Al and Ru outermost. In rev-vdW-DF2 its surface energy is 42% above that of the lowest face that was tried, (100), at chemical potentials midway between those of the film's equilibria with its two neighbouring solids. In rev-vdW-DF2's tests of this slab with Cl, CO and an adatom, a finer k-mesh than the energies' moved an energy of adsorption by up to 0.007 eV (0.4%), a wider cell (where the site was the same) by 0.01 eV (0.6%), and more held layers by 0.05 eV (2.7%), where the percentages are of those energies' mean size. The clean slab has no moment in rev-vdW-DF2, but r²SCAN+rVV10 has a magnetic state that is 1 meV an atom lower, which isn't used.", "method": "Plane-wave PAW DFT. rev-vdW-DF2 made the structures and vibrations, from starts that learned potentials proposed, and r²SCAN+rVV10, optB88-vdW and RPBE are single points on those structures. optB88-vdW is close kin to rev-vdW-DF2, so their agreement shows little, and RPBE has no dispersion, so it binds large fragments too weakly. A star marks what is adsorbed. Each fragment is alone in its cell on a clean face, where a film that grows is crowded and rough. Energies are electronic, with no zero-point energy unless they say so. The slab is Al32Ru32, with its lowest 32 atoms held, in a cell of 1.01 nm² by 22.5 Å, with a dipole correction. Its k-mesh is 2×2 shifted for structures and 3×3 for energies, which are extrapolated from a Gaussian smearing of 0.2 eV. Each energy had a search for lower electronic states. rev-vdW-DF2's also tested for a magnet, and the other methods have spin only where it found one. Free molecules and solids were relaxed in rev-vdW-DF2 too, in cells and meshes of their own, and each method has one cutoff for them and the slab. Atoms count as bonded within 1.22 times the sum of their covalent radii plus 0.1 Å, and hollows of different stacking aren't told apart. Wavenumbers are with the slab held still, so by the reduced mass the stretch of a bond to one of its atoms is too low, by up to about half where that atom is much the lighter.", "search": "The learned potential PET-MAD relaxed 112 starts, which were made by docking it at random sites. It then tried 96 changes to the lowest. Another learned potential relaxed 144 more starts. DFT relaxed 5 of the proposed structures.", "known_errors": ["Against 9 binding energies of H, O and small molecules on Ru, Rh and Ir, derived from measurements, the mean absolute error was 0.33 eV (29% of the mean size) in rev-vdW-DF2, 0.49 (43%) in r²SCAN+rVV10, 0.33 (29%) in optB88-vdW and 0.29 (25%) in RPBE. In rev-vdW-DF2, all of them were too strong. RPBE's error is mostly that of NH₃ and two alkanes, which it binds too weakly or not at all. In rev-vdW-DF2, 7 differences between them of over 0.2 eV (0.61 on average) were 25% off, and 100% had the right sign. So rev-vdW-DF2 missed our pass mark (0.2 eV and 25%, with differences under 50% off and 85% right in sign). Trends between faces are barely tested. No measured case had a halogen, a precursor or a large ligand, or was on Mo or a compound.", "In all 26 whole reactions that were checked against tabulated enthalpies (of metal halides, carbonyls and RuO₄), all four methods put the way from the gaseous precursor to the film too far uphill, by a mean 1.6 to 1.9 eV a molecule (47% to 57% of the mean size). Their spread doesn't show this error, and how it's shared among the steps is unknown.", "A random 75 early fragments were searched again, about three times as hard and from another seed. In rev-vdW-DF2 that found a state over 0.1 eV lower (3% of a mean formation energy) in 6 of them, by at most 0.8 eV. The larger ones among them had had about 50 to 65 starts on PET-MAD, where later ones have 112."], "first_starts_that_became_something_else_on_PET-MAD": {"RuCl(CO)2* + CO*": 37, "Ru(CO)3* + Cl*": 12, "Ru(CO)2* + CO* + Cl*": 3}, "formation_energy_eV": {"reaction": "Ru(solid) + 3 CH4(g) + 3 H2O(g) + HCl(g) → RuCl(CO)3* + 9.5 H2(g)", "rev-vdW-DF2": 1.79, "r²SCAN+rVV10": 1.91, "optB88-vdW": 1.7, "RPBE": 3.83, "range": "2.13 eV, 92% of their mean size (0.21 eV without RPBE)", "signs": "agree"}, "in_rev-vdW-DF2": {"bonded": "Ru to 2 Al and 2 Ru; C to 1 Al and 2 Ru (×3); O to 1 Ru (×2); Cl to 2 Ru", "bonds_to_the_slab_Å": {"Ru1–Al(s)": [2.53, 2.53], "Ru1–Ru(s)": [2.71, 2.82], "C2–Ru(s)": [2.1, 2.21], "C2–Al(s)": [2.32], "O3–Ru(s)": [2.28], "C4–Ru(s)": [2.1, 2.19], "C4–Al(s)": [2.29], "O5–Ru(s)": [2.28], "C6–Ru(s)": [1.97, 2.08], "C6–Al(s)": [2.43], "Cl8–Ru(s)": [2.5, 2.55]}, "own_bonds_Å": {"Ru1–C2": 2.02, "C2–O3": 1.24, "Ru1–C4": 2.02, "C4–O5": 1.24, "Ru1–C6": 2.52, "Ru1–O7": 2.25, "C6–O7": 1.23, "Ru1–Cl8": 2.57}, "bader_charge_e": -2.52, "bader_charges_e": {"Ru1": 0.1, "C2": 0.33, "O3": -1.05, "C4": 0.29, "O5": -1.04, "C6": 0.4, "O7": -1.08, "Cl8": -0.46}, "work_function_eV": {"clean": 4.91, "with_it": 5.46}, "d_band_centre_of_the_bonded_atoms_when_clean_eV": -0.83, "largest_move_of_a_slab_atom_Å": 0.23, "wavenumbers_cm-1": "98 121 135 147 158 171 176 196 226 231 247 274 317 336 376 376 379 401 446 456 548 1464 1494 1504", "poses_and_their_eV_above_it_on_the_structures_mesh": [["Ru to 2 Al and 2 Ru; C to 1 Al and 2 Ru (×3); O to 1 Ru (×2); Cl to 2 Ru", 0.0], ["Ru to 2 Al and 2 Ru; C to 1 Al and 2 Ru (×2); O to 1 Ru (×2); C to 1 Ru; Cl to 2 Ru", 0.12], ["Ru to 1 Al and 2 Ru; C to 1 Ru (×3); Cl to 1 Al and 1 Ru", 0.2]], "structure_Å": "Ru1 0.00 0.00 1.86; C2 -0.36 1.97 1.57; O3 -0.18 2.97 2.27; C4 -1.96 -0.36 1.54; O5 -2.83 -0.86 2.27; C6 2.48 0.20 1.46; O7 2.09 0.34 2.63; Cl8 0.72 -2.45 2.15; Al(s) -0.77 -1.31 -0.17; Al(s) 0.96 1.18 -0.16; Ru(s) -1.73 1.22 0.17; Ru(s) 1.85 -1.31 0.18; Ru(s) 0.02 3.56 0.08; Ru(s) -3.33 -1.25 0.08; Ru(s) 3.52 1.12 0.07; Ru(s) 0.15 -3.68 0.05"}, "run_times": ["a search for a fragment's poses with the learned potential PET-MAD (72 atoms): 739 s on 16 vCPUs (AMD EPYC).", "relaxations with a learned potential, and not DFT (72 atoms): 39 s on one shared H100.", "rev-vdW-DF2 relaxation of a slab, 6 runs (64 to 72 atoms): 22 to 219 s each on 16 vCPUs (AMD EPYC, Intel Xeon).", "rev-vdW-DF2 single point on a slab, with a search for lower electronic states, 3 runs (64 to 72 atoms): 40 to 566 s each on 16 vCPUs (AMD EPYC, Intel Xeon).", "r²SCAN+rVV10 single point on a slab, with a search for lower electronic states, 2 runs (64 to 72 atoms): 60 to 94 s each on 16 vCPUs (AMD EPYC).", "optB88-vdW single point on a slab, with a search for lower electronic states, 2 runs (64 to 72 atoms): 61 to 75 s each on 16 vCPUs (Intel Xeon).", "RPBE single point on a slab, with a search for lower electronic states, 2 runs (64 to 72 atoms): 22 to 27 s each on 16 vCPUs (AMD EPYC, Intel Xeon).", "rev-vdW-DF2 force constants of an adsorbate by finite differences in the DFT code, 2 runs (72 atoms): 193 to 420 s each on 16 vCPUs (AMD EPYC, Intel Xeon)."]}